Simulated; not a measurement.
{"formula": "KCr(SO4)2", "space_group": "P-3", "property": "magnetic ground state among collinear orders", "method": {"name": "r²SCAN+U (U = 1 eV on Cr)", "program": "dft", "known_error": "On oxides and halides with a U in our tests, it told rightly whether a magnet has a net moment or is an antiferromagnet in 158 of 184, missed measured ordered moments by 0.3 μB on average, and gave an order to 10 of 11 that really have none. Its competing phases and elements may have used one too. Put on one zero, their energies agreed within 0.13 meV per atom in nine of ten, but about one magnetic run in fifty ended in another state."}, "notes": ["The moments are spins alone, and a site's is that within a sphere whose radius is about 0.4 of its atom's shortest bond.", "In our tests on oxides, the gap in r²SCAN with a U missed measured ones by 0.5 eV on average, and was about as often too wide as too narrow."], "caution": "Some of these results are doubtful; see the notes after them.", "structure": {"cell": {"a": 4.769, "c": 8.029}, "sites": [["K", "1a", 0, 0, 0], ["Cr", "1b", 0, 0, 0.5], ["S", "2d", "1/3", "2/3", 0.2898], ["O", "2d", "1/3", "2/3", 0.1093], ["O", "6g", 0.0594, 0.3561, 0.352]], "relaxed_in": "r²SCAN+U (U = 1 eV on Cr)", "starting_structure": "a calculated one from the Open Quantum Materials Database"}, "values": {"magnetic_order": "ferromagnetic", "kind_of_order_is_decided_in_this_method": false, "net_moment_μB_per_formula_unit": 3.0, "magnetisation_T": 0.22, "site_moments_μB": {"Cr": 2.45}, "list_of_orders": [{"order": "parallel spins", "energy_meV_per_magnetic_atom": 0}, {"order": "spins opposed in none of the Cr–Cr pairs at 4.77 Å and all at 8.03 Å", "energy_meV_per_magnetic_atom": 0.0}, {"order": "spins opposed in 2/3 of the Cr–Cr pairs at 4.77 Å and none at 8.03 Å", "energy_meV_per_magnetic_atom": 1.5}, {"order": "spins opposed in 2/3 of the Cr–Cr pairs at 4.77 Å and half at 8.03 Å", "energy_meV_per_magnetic_atom": 1.5}]}, "measured": ["Measured: saturation moment per atom 0.25 μB (powder, 1.8 K, magnetisation against field)."], "ground_state": {"method": "r²SCAN+U", "program": "dft", "energy_above_hull_meV_per_atom": 0}, "notes_on_the_results": {"notes": ["By their coarse meshes of k-points, the list's energies can be several meV off.", "The magnetic order is undecided, since the lowest states are too close to rank with confidence. One of them has opposed spins and no net moment, and the values are for another.", "This is the lowest state found from six collinear starts. The list's distances and energies, per Cr, are from rougher runs with fewer k-points, on the structure relaxed from parallel spins. With the full k-points, and relaxed only where that promised a gain, the best other state lies within 0.1 meV per Cr of it. The list leaves out further states, from +1.5 up."]}}